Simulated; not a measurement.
{"formula": "GaN", "crystal": "GaN", "space_group": "P6_3mc", "property": "how much a point defect lowers the lattice thermal conductivity", "of": {"defect": "Zr on Ga's site", "site": "2b (0.3333, 0.6667, 0)", "charge": 1, "unpaired_electrons": 0, "guest's_distance_from_that_site_in_r²SCAN_Å": 0.05, "masses_amu": {"Zr": 91.2, "Ga": 69.7}, "1e20_per_cm3_as_percent_of_the_atoms": 0.11}, "series": ["Defects on Ga's site in GaN, at a charge of +1, as scatterers of heat", "Zr on Ga's site in GaN, at each charge, as a scatterer of heat", "Zr on Ga's site in different crystals, at a charge of +1, as a scatterer of heat"], "method": {"programs": "VASP 6.6.1 for the forces, phono3py 4.13 for three-phonon scattering and the Boltzmann equation, FourPhonon 1.3 for four-phonon scattering, and our own scripts for the sum over the three lowest branches, isotope scattering (by Tamura's formula), relaxations, force constants and T-matrix", "steps": ["The defect's spin and starting structure were taken from a separate search of ours in VASP, among several structures. By that search's energies in r²SCAN, set against HSE06's band edges, this is its stable charge for Fermi levels from 0 to 3.19 eV above the valence-band top, in a gap of 3.21 eV.", "It was relaxed in r²SCAN in supercells of 72 and 192 sites, and from r²SCAN's structure in HSE06 and in PBEsol in 72, each at that method's own lattice constants, in a uniform background charge. Since one k-point can distort a defect in the small supercell, r²SCAN relaxed it there with 3 symmetric ones, and the force that one alone then leaves was taken out of the other two methods' relaxations. Its distances and stretching constants are given for the large supercell in r²SCAN, and for the small one in the other two.", "In each of those, force constants were calculated for the guest and its first neighbours, and for any far-moved or spin-bearing atoms and their neighbours, by moves of ±0.02 Å, with symmetry used for equivalent atoms. In r²SCAN's small supercell that was done for the nearest 18 atoms, out to about the second neighbours, and every method takes the outer ones' part from there. HSE06 and PBEsol take the change from the small supercell to the large one from r²SCAN. Further out, to about 9 Å, the change in the force constants comes from the defect's strain and the pure crystal's third-order constants.", "Each phonon's rate of scattering is the T-matrix's, which holds to all orders for one defect in an endless crystal (after Mingo and others, 2010). It's averaged over the defect's orientations, multiplied by the concentration, and added to the phonon's other rates. A rate that is given for a frequency is a weighted mean over the phonons within about 12% of it, each scaled to it as the fourth power (or within about 20% and as the square, for the pure crystal's). So near a sharp resonance it can be far from the rate at that very frequency. Mass and bonds interfere, so their separate parts don't add up to the whole. A resonance here is a frequency at which one scattering channel's phase shift rises through an odd multiple of π/2, where that channel scatters as strongly as it can. It may be sharp or very broad, and is counted only if the shift goes on by at least 0.1π before it falls back. The shifts are found with the crystal's spectrum smoothed over about 0.2% of its highest frequency, so a resonance that needs a sharper feature of that spectrum, such as a flat band's edge, isn't counted. In 200 tests on coarser grids of frequencies and wavevectors, 96% gave the same result within 3%. In the others the lowest resonance moved by up to 60%, or was found on only one grid.", "The pure crystal was relaxed in each method, at 0 K and with no thermal expansion. HSE06's was relaxed in r²SCAN with the hybrid's change in the forces and stress added, as found in a supercell of 72 atoms.", "Its harmonic force constants come from moving each atom by ±0.02 Å, in r²SCAN in a supercell of 192 atoms. HSE06's and PBEsol's are those, plus the method's own difference from r²SCAN in 72 atoms. Each supercell has one k-point, away from Γ, and a cutoff of 420 eV. The dipoles' long-range part has VASP's Born charges in PBEsol, and the electronic permittivity in r²SCAN from our DFT code. It's multiplied by 1.05 in HSE06 and 0.91 in PBEsol, as fitted to their distant force constants.", "Its third- and fourth-order constants were fitted to the forces in small, randomly shaken supercells, in r²SCAN and in PBEsol. HSE06 has no fit of its own. It takes r²SCAN's, with the third order multiplied by 0.99, the ratio of the two methods' cubic forces in one shaken supercell.", "The conductivity is the lattice's alone, with three-phonon, four-phonon and natural isotope scattering, and is a mean over directions unless one is named. Relaxation times were summed over a mesh of 10,935 wavevectors, except in the three lowest branches, which our own script summed over 6,000 distinct ones that crowd towards Γ. There the three- and four-phonon rates are interpolated, with the three-phonon ones near Γ calculated on meshes two and four times as fine. For longer waves than were calculated, both are taken to fall as the square of the frequency. What the full solution of the Boltzmann equation adds to the relaxation times' result was taken from a mesh of 2,025 wavevectors, and the tunnelling between branches was added."], "known_error": "This method missed our pass mark against measurements at 300 K. For 11 impurities that give few free carriers, r²SCAN's added thermal resistivity is typically off by a factor of 1.6, either way, where the mark was 1.5. The worst three are off by 2.5 to 3, and the conductivity itself typically by 22%. Of 21 pairs of their samples that differ clearly, 15 are in the right order. A twelfth impurity gave no result. It's much worse for dopants that give free carriers. For five in Si, 3C-SiC and GaN, the measured added resistivity is typically four times r²SCAN's, and can be far more, probably because the carriers' own scattering is left out. So these values aren't those of a crystal with that many free carriers. The change in the force constants is cut off beyond the nearest atoms, in every method alike. Against r²SCAN's own forces for a frozen sound wave, on ten dopants, that put the bonds' part of the scattering off by about 10% in the middle of the acoustic band, and by a typical factor of 1.5 (2.7 at worst) at the lowest frequencies tested, either way. Against published calculations of 12 defects, r²SCAN's added resistivity is within 40% for nine. For three shallow dopants it's about two to four times smaller than theirs, which we haven't explained."}, "results": {"r²SCAN": {"mean_conductivity_at_300_K_without_free_carriers_W_per_m_K": {"pure": 236, "1e17 per cm³": 236, "1e18 per cm³": 234, "1e19 per cm³": 219, "1e20 per cm³": 150, "1e21 per cm³": 56.2}, "defects_per_cm3_that_lower_it_by": {"a tenth": 1.5e+19, "half": 2e+20}, "with_1e20_defects_per_cm3": {"fall_at_300_K_percent": 37, "added_thermal_resistivity_at_300_K_m_K_per_kW": 2.4, "conductivity_at_300_K_with_part_of_the_scattering_W_per_m_K": {"the change of mass alone": 207, "the change of the bonds alone": 161}, "other_conductivities_W_per_m_K": {"across c, at 300 K": {"pure": 234, "with_defects": 153}, "along c, at 300 K": {"pure": 241, "with_defects": 144}, "at 200 K": {"pure": 388, "with_defects": 212}, "at 400 K": {"pure": 169, "with_defects": 117}, "at 600 K": {"pure": 106, "with_defects": 81.4}, "with boundaries that limit free paths to 20 nm, at 300 K": {"pure": 21.3, "with_defects": 18.4}, "with boundaries that limit free paths to 100 nm, at 300 K": {"pure": 61.5, "with_defects": 45.5}, "with boundaries that limit free paths to 1000 nm, at 300 K": {"pure": 147, "with_defects": 92.4}}, "below_which_half_of_the_heat_is_carried_by_relaxation_times_at_300_K": {"frequency_THz": {"pure": 3.5}, "free_path_nm": {"pure": 350}}, "mean_scattering_rates_of_phonons_at_300_K_per_ns": {"1 THz": {"by_the_defects": 0.095, "by_their_mass_alone": 0.0044, "by_their_bonds_alone": 0.089, "in_the_pure_crystal": 1.3}, "1.5 THz": {"by_the_defects": 0.51, "by_their_mass_alone": 0.024, "by_their_bonds_alone": 0.46, "in_the_pure_crystal": 2.2}, "2 THz": {"by_the_defects": 1.8, "by_their_mass_alone": 0.085, "by_their_bonds_alone": 1.5, "in_the_pure_crystal": 3.9}, "3 THz": {"by_the_defects": 16, "by_their_mass_alone": 0.64, "by_their_bonds_alone": 9.6, "in_the_pure_crystal": 12}, "4 THz": {"by_the_defects": 59, "by_their_mass_alone": 4.9, "by_their_bonds_alone": 40, "in_the_pure_crystal": 30}, "6 THz": {"by_the_defects": 19, "by_their_mass_alone": 8.3, "by_their_bonds_alone": 14, "in_the_pure_crystal": 27}}}, "lowest_resonance": {"frequency_THz": 3.8}, "the_guest's_neighbours": [{"to": "3 N", "distance_Å": 2.05, "stretching_constant_eV_per_Å2": 13.7}, {"to": "1 N", "distance_Å": 2.06, "stretching_constant_eV_per_Å2": 12.5}], "Ga's_neighbours_in_the_pure_crystal": [{"to": "4 N", "distance_Å": 1.95, "stretching_constant_eV_per_Å2": 8.2}], "principal_stiffnesses_against_moving_that_atom_alone_eV_per_Å2": {"Zr": [24.1, 28.4, 28.4], "Ga in the pure crystal": [18.7, 19.2, 19.2]}}, "HSE06": {"mean_conductivity_at_300_K_without_free_carriers_W_per_m_K": {"pure": 234, "1e17 per cm³": 234, "1e18 per cm³": 233, "1e19 per cm³": 218, "1e20 per cm³": 150, "1e21 per cm³": 57.9}, "defects_per_cm3_that_lower_it_by": {"a tenth": 1.5e+19, "half": 2.1e+20}, "with_1e20_defects_per_cm3": {"fall_at_300_K_percent": 36, "added_thermal_resistivity_at_300_K_m_K_per_kW": 2.4, "conductivity_at_300_K_with_part_of_the_scattering_W_per_m_K": {"the change of mass alone": 206, "the change of the bonds alone": 162}, "other_conductivities_W_per_m_K": {"across c, at 300 K": {"pure": 235, "with_defects": 154}, "along c, at 300 K": {"pure": 234, "with_defects": 142}, "at 200 K": {"pure": 390, "with_defects": 215}, "at 400 K": {"pure": 167, "with_defects": 116}, "at 600 K": {"pure": 104, "with_defects": 80.5}, "with boundaries that limit free paths to 20 nm, at 300 K": {"pure": 21.5, "with_defects": 18.5}, "with boundaries that limit free paths to 100 nm, at 300 K": {"pure": 60.9, "with_defects": 45.0}, "with boundaries that limit free paths to 1000 nm, at 300 K": {"pure": 144, "with_defects": 90.4}}, "below_which_half_of_the_heat_is_carried_by_relaxation_times_at_300_K": {"frequency_THz": {"pure": 3.4}, "free_path_nm": {"pure": 370}}, "mean_scattering_rates_of_phonons_at_300_K_per_ns": {"1 THz": {"by_the_defects": 0.095, "by_their_mass_alone": 0.0042, "by_their_bonds_alone": 0.088, "in_the_pure_crystal": 1.2}, "1.5 THz": {"by_the_defects": 0.51, "by_their_mass_alone": 0.023, "by_their_bonds_alone": 0.46, "in_the_pure_crystal": 2.1}, "2 THz": {"by_the_defects": 1.8, "by_their_mass_alone": 0.081, "by_their_bonds_alone": 1.5, "in_the_pure_crystal": 3.9}, "3 THz": {"by_the_defects": 16, "by_their_mass_alone": 0.6, "by_their_bonds_alone": 9.5, "in_the_pure_crystal": 12}, "4 THz": {"by_the_defects": 60, "by_their_mass_alone": 4.4, "by_their_bonds_alone": 40, "in_the_pure_crystal": 30}, "6 THz": {"by_the_defects": 20, "by_their_mass_alone": 8.7, "by_their_bonds_alone": 15, "in_the_pure_crystal": 29}}}, "lowest_resonance": {"frequency_THz": 3.8}, "the_guest's_neighbours": [{"to": "3 N", "distance_Å": 2.04, "stretching_constant_eV_per_Å2": 14.1}, {"to": "1 N", "distance_Å": 2.06, "stretching_constant_eV_per_Å2": 12.5}], "Ga's_neighbours_in_the_pure_crystal": [{"to": "3 N", "distance_Å": 1.94, "stretching_constant_eV_per_Å2": 8.1}, {"to": "1 N", "distance_Å": 1.95, "stretching_constant_eV_per_Å2": 7.6}], "principal_stiffnesses_against_moving_that_atom_alone_eV_per_Å2": {"Zr": [24.4, 29.2, 29.2], "Ga in the pure crystal": [18.4, 19.4, 19.4]}}, "PBEsol": {"mean_conductivity_at_300_K_without_free_carriers_W_per_m_K": {"pure": 221, "1e17 per cm³": 221, "1e18 per cm³": 219, "1e19 per cm³": 206, "1e20 per cm³": 142, "1e21 per cm³": 54.0}, "defects_per_cm3_that_lower_it_by": {"a tenth": 1.6e+19, "half": 2.1e+20}, "with_1e20_defects_per_cm3": {"fall_at_300_K_percent": 36, "added_thermal_resistivity_at_300_K_m_K_per_kW": 2.5, "conductivity_at_300_K_with_part_of_the_scattering_W_per_m_K": {"the change of mass alone": 195, "the change of the bonds alone": 153}, "other_conductivities_W_per_m_K": {"across c, at 300 K": {"pure": 220, "with_defects": 145}, "along c, at 300 K": {"pure": 223, "with_defects": 135}, "at 200 K": {"pure": 367, "with_defects": 203}, "at 400 K": {"pure": 157, "with_defects": 110}, "at 600 K": {"pure": 97.0, "with_defects": 75.6}, "with boundaries that limit free paths to 20 nm, at 300 K": {"pure": 20.6, "with_defects": 17.8}, "with boundaries that limit free paths to 100 nm, at 300 K": {"pure": 58.6, "with_defects": 43.6}, "with boundaries that limit free paths to 1000 nm, at 300 K": {"pure": 138, "with_defects": 87.5}}, "below_which_half_of_the_heat_is_carried_by_relaxation_times_at_300_K": {"frequency_THz": {"pure": 3.4}, "free_path_nm": {"pure": 350}}, "mean_scattering_rates_of_phonons_at_300_K_per_ns": {"1 THz": {"by_the_defects": 0.11, "by_their_mass_alone": 0.0048, "by_their_bonds_alone": 0.1, "in_the_pure_crystal": 1.3}, "1.5 THz": {"by_the_defects": 0.57, "by_their_mass_alone": 0.026, "by_their_bonds_alone": 0.52, "in_the_pure_crystal": 2.4}, "2 THz": {"by_the_defects": 2.0, "by_their_mass_alone": 0.093, "by_their_bonds_alone": 1.7, "in_the_pure_crystal": 4.1}, "3 THz": {"by_the_defects": 20, "by_their_mass_alone": 0.73, "by_their_bonds_alone": 11, "in_the_pure_crystal": 13}, "4 THz": {"by_the_defects": 52, "by_their_mass_alone": 6.0, "by_their_bonds_alone": 38, "in_the_pure_crystal": 33}, "6 THz": {"by_the_defects": 17, "by_their_mass_alone": 7.6, "by_their_bonds_alone": 13, "in_the_pure_crystal": 29}}}, "lowest_resonance": {"frequency_THz": 3.7}, "the_guest's_neighbours": [{"to": "3 N", "distance_Å": 2.04, "stretching_constant_eV_per_Å2": 13.8}, {"to": "1 N", "distance_Å": 2.06, "stretching_constant_eV_per_Å2": 12.4}], "Ga's_neighbours_in_the_pure_crystal": [{"to": "4 N", "distance_Å": 1.95, "stretching_constant_eV_per_Å2": 7.9}], "principal_stiffnesses_against_moving_that_atom_alone_eV_per_Å2": {"Zr": [23.5, 27.6, 27.6], "Ga in the pure crystal": [17.7, 18.4, 18.4]}}}, "agreement": "At 300 K, 1e20 of these defects per cm³ lower the mean conductivity by 37% in r²SCAN, 36% in HSE06 and 36% in PBEsol. So the methods agree closely on the added resistivity, whose largest value is 1.05 times the smallest. Beside that of the Ga that it replaces, the guest's mean stiffness is 42% higher in r²SCAN, 45% higher in HSE06 and 44% higher in PBEsol. In every method the change of the bonds alone scatters more than that of mass. The lowest resonance is at 3.8 THz in r²SCAN, 3.8 THz in HSE06 and 3.7 THz in PBEsol.", "structure": {"host": {"cell_in_Å": {"r²SCAN": {"a": 3.189, "c": 5.193}, "HSE06": {"a": 3.184, "c": 5.18}, "PBEsol": {"a": 3.181, "c": 5.182}}, "sites_in_r²SCAN": [["Ga", "2b", 0.3333, 0.6667, 0.0], ["N", "2b", 0.3333, 0.6667, 0.3768]], "starting_structure": "a calculated one from the Materials Project"}, "the_guest's_place_in_r²SCAN_as_fractions_of_the_cell": [0.332, 0.666, 0.991], "nearby_atoms_in_r²SCAN_in_Å_from_the_guest_with_x_along_a_and_y_in_the_plane_of_a_and_b": [["Zr", 0.0, 0.0, 0.0], ["N", 1.7, -0.97, -0.63], ["N", 0.01, 1.96, -0.63], ["N", -1.69, -0.98, -0.63], ["N", 0.0, 0.0, 2.06], ["N", 0.0, 0.0, -3.13], ["Ga", 1.64, -0.94, -2.6], ["Ga", 0.0, 1.89, -2.6], ["Ga", -1.63, -0.94, -2.6], ["Ga", -1.62, 2.82, 0.05], ["Ga", 1.63, -2.81, 0.05], ["Ga", 3.25, 0.01, 0.05], ["Ga", 1.63, 2.81, 0.05], ["Ga", -3.25, 0.01, 0.05], ["Ga", -1.62, -2.81, 0.05], ["Ga", 1.63, -0.94, 2.68], ["Ga", 0.0, 1.88, 2.68], ["Ga", -1.62, -0.94, 2.68]]}, "notes": {"on all the methods": ["These values are for this defect alone, spread at random, with no clusters or precipitates. The higher concentrations may be far more than the crystal can dissolve.", "A charged defect comes with free carriers or with other defects that balance its charge, and their own scattering is left out, as is any heat that carriers conduct. For a shallow dopant, the free carriers can scatter more than the dopant does.", "The charge's pull on the ions is included only within the supercell. In 16 tests in r²SCAN, carrying it on to 11 Å by Coulomb's law typically raised the added resistivity by about 10% (from −4 to +21%), so it's probably a little low here, unless other charges screen that pull. The rates at the lowest frequencies typically rose by half, and at most nearly threefold, while some others fell. In 56 more tests it moved the lowest resonance by over 10% in about a tenth, and at most by a factor of two.", "Spin–orbit coupling is left out.", "In r²SCAN, the added resistivity at 1e20 per cm³ changes by 1.4% without the finest mesh of wavevectors, by relaxation times, and by 2.1% if the second neighbours' own force constants come from the strain alone.", "In the small supercell, one k-point leaves a force of up to 0.14 eV/Å in r²SCAN on the structure that was relaxed with several. So the defect feels its periodic images strongly there, and the other methods' differences from r²SCAN are less sure.", "The pure crystal's own force constants and scattering rates were calculated once beforehand, in 599 core-hours, which the runs below leave out.", "VASP prints its BRMIX warning once in a charged cell's first, rough run, since that starts from neutral atoms' density. That one is harmless."]}, "run_times": ["r²SCAN relaxation in VASP, 3 runs (72 to 192 atoms): 690 to 2,618 s each on 32 vCPUs (AMD EPYC).", "r²SCAN relaxation in VASP (72 atoms): 165 s on 16 vCPUs (AMD EPYC).", "r²SCAN force constants in VASP, 2 runs (72 atoms): 1,774 to 2,007 s each on 16 vCPUs (AMD EPYC).", "the change in the force constants, and the supercell's stability, 4 runs: 1 to 2 s each on 4 vCPUs (AMD EPYC, Intel Xeon).", "r²SCAN force constants in VASP, 3 runs (192 atoms): 2,662 to 4,888 s each on 32 vCPUs (AMD EPYC, Intel Xeon).", "the T-matrix, and the Boltzmann equation in phono3py, 3 runs: 166 to 503 s each on 16 vCPUs (AMD EPYC, Intel Xeon).", "the scattering's phase shifts, for any resonances, 3 runs: 63 to 85 s each on 16 vCPUs (AMD EPYC, Intel Xeon).", "HSE06 relaxation in VASP (72 atoms): 751 s on 32 vCPUs (AMD EPYC).", "HSE06 force constants in VASP, 3 runs (72 atoms): 1,355 to 1,511 s each on 32 vCPUs (AMD EPYC).", "PBEsol relaxation in VASP (72 atoms): 97 s on 16 vCPUs (Intel Xeon).", "PBEsol force constants in VASP (72 atoms): 926 s on 16 vCPUs (AMD EPYC)."]}